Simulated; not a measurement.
{"formula": "Ni2TaAl", "space_group": "Fm-3m", "property": "surface energy and work function", "of": {"face": "(1 1 1)", "termination": "half a plane of Al, with Ni at 0.86 Å beneath it as cut"}, "method": {"name": "r²SCAN on a slab", "program": "dft", "known_error": "In our r²SCAN tests, work functions were 0.2 eV too low on average and up to 0.7 (37 faces of 16 crystals), and five elements' mean surface energies within 21% of measurement; compounds' are untested."}, "notes": ["The slab has no spin, so any moment that Ni would take up at the face is left out.", "The surface stress is rough: in our test on one face of a metal, it went from 0.8 to 1.9 N/m with the mesh and the thickness.", "The cut leaves half of one plane on each side, and a face that ends in a whole plane can have very different values.", "The cut breaks 26.2 Ni–Al (2.57 Å), 19.7 Ni–Ni (2.97 Å), 19.7 Ta–Al (2.97 Å) and 13.1 Ni–Ta (2.57 Å) bonds per nm², for the two new faces together.", "The slab is bare and stoichiometric. A learned potential (PET-OMat) chose its cut and starting positions, from which r²SCAN relaxed it. A reconstruction may have been missed, and no other thickness was tried.", "The values leave out spin–orbit coupling.", "The remaining notes are on the crystal's structure and ground state.", "A real form can lie above another if it is made at high pressure or temperature. DFT can also misrank two forms, as r²SCAN puts rutile above anatase, and hcp Co above bcc."], "values": {"surface_energy_J_per_m2": 2.31, "work_function_eV": 4.62, "tensile_surface_stress_averaged_over_directions_N_per_m": 1.9, "outer_atoms_move_out_from_slab_middle_A": {"Al": -0.22}}, "structure": {"cell": {"a": 5.935}, "sites": [["Ni", "8c", 0.25, 0.25, 0.25], ["Ta", "4a", 0, 0, 0], ["Al", "4b", 0.5, 0.5, 0.5]], "relaxed_in": "r²SCAN", "starting_structure": "a calculated one from the Materials Project", "slab": {"atoms": 40, "thickness_A": 17.1, "surface_cell": {"a": 4.2, "b": 7.27, "gamma": 90.0}}}, "ground_state": {"method": "r²SCAN", "program": "dft", "energy_above_hull_meV_per_atom": 13, "magnetic_order": "none"}, "notes_on_the_results": {"notes": ["Another cut of this face gives 2.48 J/m², as the mean of its two sides.", "The remaining notes are on the crystal's structure and ground state.", "The crystal lies 13 meV per atom above another structure of this formula, one from Alexandria in space group P6_3/mmc."]}, "run_times": {"this_property": ["The learned potential PET-OMat, first guess at the structure, which DFT may not use (4 atoms): 6 s on 4 vCPUs (Intel Xeon).", "The learned potential PET-OMat, screening and relaxations of candidate slabs, 3 runs (at most 112 atoms): from 23 s (1 face) to 86 s (7 faces) on 16 vCPUs, summing to 2.2 min.", "r²SCAN relaxation in a fixed cell, 5 runs (cell with vacuum): from 22 s (20 atoms, 81 k-points, 6 steps) to 45 s (40 atoms, 45 k-points, 5 steps) on 16 vCPUs, summing to 3.0 min.", "r²SCAN single point, 7 runs: from 20 s (20 atoms, 169 k-points, cell with vacuum) to 68 s (40 atoms, 104 k-points, cell with vacuum) on 16 vCPUs (AMD EPYC), summing to 4.5 min.", "r²SCAN single point, 3 runs (4 atoms): from 18 s (3,211 k-points) to 38 s (4,030 k-points) on 4 vCPUs (AMD EPYC), summing to 79 s.", "Together these used 2.7 vCPU-hours.", "These runs were for 5 cuts of its faces together."]}}